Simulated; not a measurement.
{"formula": "SrCaNi2As2", "space_group": "P-3m1", "property": "electric field gradients and quadrupole couplings", "method": {"name": "r²SCAN", "program": "our DFT code", "known_error": "In our tests on 74 crystals, none a known magnet or with a U, 83 quadrupole couplings lay typically 10% from the measured ones, but small ones can be far off, and in four salts with nearly degenerate d orbitals Fe's Mössbauer splittings were mostly 1.6 to 3 times too large."}, "notes": ["The gradients are for atoms at rest. Vzz is the tensor's principal value of largest size. A coupling is the size of eQVzz/h, for the isotope's tabulated quadrupole moment Q (Stone, IAEA, INDC(NDS)-0833, 2021).", "The gradient at Ni is less sure than the known error says. In our repeats of gradients over 0.3 × 10²¹ V/m² that passed our other checks, our DFT code's and VASP's sizes differed by over a quarter at 17 of 48 sites of Ni and 12 of 44 of Ir, against 4% of all others.", "The gradients are those of the magnetic state, whose order, uneven filling of the orbitals or slight distortion can give a site a gradient or an asymmetry that the structure's symmetry forbids. Where it makes a site's atoms differ, the largest is given. An NQR line leaves out the hyperfine field of that order, which would split it."], "caution": "Some of these results are doubtful; see the notes after them.", "values": {"sites": {"Sr": {"Vzz_1e21_V_per_m2": -4.03, "asymmetry": 0.0, "isotope": "87Sr", "quadrupole_coupling_size_MHz": 29.7, "highest_NQR_line_MHz": 4.95}, "Ca": {"Vzz_1e21_V_per_m2": -0.96, "asymmetry": 0.0, "isotope": "43Ca", "quadrupole_coupling_size_MHz": 0.943, "highest_NQR_line_MHz": 0.202}, "Ni": {"Vzz_1e21_V_per_m2": 0.78, "asymmetry": 0.0, "isotope": "61Ni", "quadrupole_coupling_size_MHz": 3.05, "highest_NQR_line_MHz": 1.52}, "As": {"Vzz_1e21_V_per_m2": -0.41, "asymmetry": 0.0, "Vzz_axis": "along c", "isotope": "75As", "quadrupole_coupling_size_MHz": 3.11, "highest_NQR_line_MHz": 1.55}}}, "structure": {"cell": {"a": 4.022, "c": 8.73}, "sites": [["Sr", "1a", 0, 0, 0], ["Ca", "1b", 0, 0, 0.5], ["Ni", "2d", "1/3", "2/3", 0.261], ["As", "2d", "1/3", "2/3", 0.7388]], "relaxed_in": "r²SCAN", "starting_structure": "a calculated one from the Alexandria database"}, "ground_state": {"method": "r²SCAN", "program": "our DFT code", "energy_above_hull_meV_per_atom": 11, "magnetic_order": "ferromagnetic", "kind_of_order_is_decided_in_this_method": false}, "notes_on_the_results": {"notes": ["At As, a coarser mesh of k-points changes the gradient by 17%.", "By Löwdin's projections, As's p orbital along the axis of Vzz holds 1.42 electrons, and the two across it 1.32 each on average. These counts move charge from anions to cations, so they compare only between sites with like neighbours, and to about 0.03 electron. In our tests an imbalance of under 0.2 electron followed the gradient poorly.", "At Sr, Ca and Ni, a coarser mesh of k-points may change the gradient by up to a quarter, or by 0.04 × 10²¹ V/m² where it is small.", "The remaining notes are on the crystal's structure and ground state.", "The magnetic order is undecided, since the lowest states are too close to rank with confidence. DFT often gives a metal weak moments that the real one lacks, so this one's may not be real."]}, "run_times": {"this_property": ["Our DFT code, r²SCAN single point with electric field gradients, 2 runs (6 atoms, spin-polarised): 42 s (1,944 k-points) and 70 s (4,000 k-points) on 16 vCPUs (AMD EPYC).", "Our DFT code, r²SCAN single point (6 atoms, 882 k-points, spin-polarised): 74 s on 4 vCPUs (AMD EPYC).", "Together these used 35 vCPU-minutes."]}}